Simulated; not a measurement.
{"formula": "BaGaF6", "space_group": "R-3m", "property": "orbital make-up of the electronic states", "method": {"name": "r²SCAN, with Löwdin's projections of the states", "program": "our DFT code", "known_error": "In our tests on 61 crystals, our DFT code and VASP agreed within 0.05 eV on a centre and 1 point on a share nine times in ten, but another choice of orbitals often changes a share by 10 to 60% of itself, and typically moves a centre by 0.1 eV, or by 0.3 for an early metal's d and 0.7 for a metal's p."}, "notes": ["Our DFT code projects the states on free atoms' orbitals, made orthogonal by Löwdin's method, and our own script averages over energy, so counts and shares are approximate.", "A shell's centre is the mean energy of the middle 80% of its filled states, over all its element's atoms, and its marks are the means around their 10% and 90% points. Its count includes its share of the bonds, so a formally empty shell has one too.", "What a shell has below the lowest energy that is counted, as in the 2s bands of N, O and F, is left out, so its count can be short.", "Energies are from the Fermi level, and states are counted down to −12 eV, or −17 for Ba 5p and Ga 4s. A shell may have gaps between its marks, so its centre is a mean and needn't be a level. Weight in a distant band can pull a mark far out, and the centre too.", "Densities of states are of both spins, and are converged to about 5%, except beside narrow peaks and in dips. Those at the Fermi level are averaged over about 0.1 eV, so beside a steep edge they take in its tail.", "The rest of the states lies in shells that aren't named, such as most elements' outer s, or in no orbital, as between the atoms. Most metals' empty p shells aren't projected on, so their neighbours' counts and shares take in part of that weight.", "The empty d shell of Ba is projected on for the shares, and not for the counts.", "The d shell of Ba is wide enough to take in part of the neighbours' states, so its weight at the Fermi level can be too high.", "These states are calculated without spin–orbit coupling, which would split Ba 5p.", "The remaining notes are on the crystal's structure and ground state.", "r²SCAN can give a metal moments that are too large, or that the real one lacks, and can choose the wrong order."], "caution": "The crystal's structure or ground state is in some doubt; see the notes after the results.", "structure": {"cell": {"a": 7.328, "c": 7.281}, "sites": [["Ba", "3a", 0, 0, 0], ["Ga", "3b", 0, 0, 0.5], ["F", "18h", 0.1175, 0.8825, 0.6585]], "relaxed_in": "r²SCAN", "starting_structure": "a calculated one from the Alexandria database"}, "values": {"filled_shells": {"Ba 5p": {"electrons_per_atom": 5.9, "centre_eV": -8.07, "lower_mark_eV": -8.2, "upper_mark_eV": -6.8}, "Ga 4s": {"electrons_per_atom": 0.4, "centre_eV": -4.61, "lower_mark_eV": -4.8, "upper_mark_eV": -4.4}, "Ga 4p": {"electrons_per_atom": 0.5, "centre_eV": -2.79, "lower_mark_eV": -3.6, "upper_mark_eV": -1.9}, "F 2p": {"electrons_per_atom": 5.6, "centre_eV": -1.41, "lower_mark_eV": -3.3, "upper_mark_eV": -0.4}}, "states_at_the_fermi_level_per_eV_per_atom": 0.57, "mean_states_per_eV_per_atom_in_ranges_from_the_fermi_level": {"−1.5 to 0 eV": 1.74, "−0.3 to 0 eV": 0.85, "0 to 0.3 eV": 0.33, "0 to 1.5 eV": 0.083}, "shares_at_the_fermi_level_percent": {"F 2p": 99, "the rest": 1}, "states_at_the_fermi_level_per_eV_per_atom_of_its_element": {"Ba 5d": 0.01, "Ga 4s": 0.0, "Ga 4p": 0.006, "F 2p": 0.75}}, "ground_state": {"method": "r²SCAN", "program": "our DFT code", "energy_above_hull_meV_per_atom": 96, "magnetic_order": "ferromagnetic", "kind_of_order_is_decided_in_this_method": false}, "notes_on_the_results": {"notes": ["Within 1.5 eV of the Fermi level the density of states, per eV and atom and averaged over about 0.1 eV, is highest (2.65) at −0.65 eV. It stays above half of that from −1.38 to −0.48 eV. Within 1.5 eV of the Fermi level it is lowest (0.000) at the upper end of that range.", "The remaining notes are on the crystal's structure and ground state.", "The magnetic order is undecided, since the lowest states are too close to rank with confidence.", "The crystal's carriers and moments are those of holes in its anions' p bands. A functional without exact exchange spreads such holes too far, and so can a hybrid on the same symmetric structure. A real crystal would probably trap them, on single anions or in bonds between two, and not be a magnetic metal."]}, "run_times": {"this_property": ["Our DFT code, r²SCAN single point with density of states, 2 runs (8 atoms, 8×8×8 k-mesh, 14×14×14 k-mesh for the density of states, spin-polarised): 26 to 27 s each on 16 vCPUs (AMD EPYC).", "Of these, the runs added for the analysis of the shells (methods run: r²SCAN) used 7.2 vCPU-minutes.", "Of these, the runs added for the analysis of the Fermi level (methods run: r²SCAN) used 6.9 vCPU-minutes.", "A calculation may also rest on runs that weren't added for it."]}}